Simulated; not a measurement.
{"film": "amorphous In–Ga–Zn oxide (In:Ga:Zn = 1:2:1)", "defect": "one added H", "method": "Plane-wave PAW DFT in VASP 6.6.1, with the potentials In_d, Ga_d_GW, Zn, O and H, at 450 eV, in a periodic amorphous cell of about 72 metal atoms, made self-consistent at the one k-point (¼, ¼, ¼). Each run begins with a rough one in PBEsol, which in a charged cell gives a BRMIX warning, as it starts from neutral atoms. Every run is a single point at a structure that r²SCAN relaxed in our DFT code, in a cell that a learned potential had quenched. A defect's structure is a minimum from a search about one site. It needn't be the lowest there, nor its charge the stable one. The cell has one defect for about 100 O, and a uniform background cancels any charge. Its O are matched to the perfect film's by the least movement, which also names any vacant site, and a distance from the defect is from the nearest of that site and its H. r²SCAN and LAK are meta-GGAs, and HSE06 is a screened hybrid. A quadrupole coupling, as NMR sees it, is C_Q = eQV_zz/h, where V_zz is the largest principal value in size of the electric field gradient at the nucleus, with the atoms at rest and no spin. η is that tensor's asymmetry, from 0 to 1, and near 1 the sign of C_Q means little. Q is 2.85783 for ²H, −25.58 for ¹⁷O, 772 for ¹¹⁵In, 107 for ⁷¹Ga and 122 for ⁶⁷Zn, in mb (Pyykkö, Mol. Phys. 116, 1328, 2018), the last good to 8%. The cores are frozen, so their polarisation is left out. The atoms described are any H, any hydroxyl's O, the nearest metal to any H on metal and, where electrons are trapped, the nearby metal or pair of metals whose spheres gain most s electrons in r²SCAN. Beside an H, those must also match the metals that hold the electrons in our DFT code. If that leaves no O or no metal, the most changed one is added, which is that within 4 Å whose 1s level the defect moves most, up or down. In, Ga and Zn count as bonded to O within 2.65, 2.35 and 2.5 Å, and to H within 2.45, 2.2 and 2.25, and H to O within 1.3.", "film's_making": "The film is modelled by 8 cubic, periodic and stoichiometric cells of 171 atoms, with no surface and no hydrogen of their own. A learned potential cooled each from a melt, at 10 K/ps from 1,900 to 700 K, at no pressure. r²SCAN relaxed the cells to zero pressure, though a cube keeps a shear stress of about 1 GPa, and aged them: it put a vacancy (neutral, and +2) or a proton at each O, or a hydride beside each metal atom, relaxed, undid that and relaxed again, and kept any form that was over 0.04 eV lower with no O–O or metal–metal bond. A wider search can still find lower ones. A sputtered or ALD film isn't made so, and its structure may differ.", "known_errors": "Against PySCF's r²SCAN with all electrons in 11 small molecules, the gradients at In, Ga and Zn were on average 10 to 12% too small with the usual potentials, and 2 to 4% with semicore ones, which free the next s and p shells. With either they were about 4% too small at O, and 3% too large at H. In four cells of amorphous InGaZnO₄, semicore potentials raised In's by 10%, Ga's by 9% and Zn's by 4%. No value here is corrected for that. In five defects' cells with the usual potentials, a cutoff of 600 eV or four k-points moved an element's in r²SCAN by under 1% on average. No larger cell was tried, and no second code has repeated a film.", "lab_check": "Against seven measured couplings of Zn, Ga and O in crystalline oxides and hydroxides, r²SCAN's median miss was 20%, which misses our bar of 15%, LAK's 20% and HSE06's 18%. r²SCAN's were 20 to 26% too small at three Ga, 43% at the one Zn, and up to 17% too large at three O. With semicore potentials, which we tried afterwards, its median miss was 18%. We found none at In or H, or in a film.", "series": "Quadrupole couplings: added H atoms in amorphous In–Ga–Zn oxide (In:Ga:Zn = 1:2:1)", "cell": {"name": "cell 3, site 125", "atoms_with_no_defect": "In18 Ga36 Zn18 O99", "side_Å": 12.83, "film's_density_g/cm³": 5.66}, "charge": "+1", "hydrogen_is": "a hydroxyl", "atoms_within_4_Å_of_the_defect_or_described_below,_by_their_numbers_in_this_cell,_xyz_in_Å": "H 171: 0.00 0.00 0.00; O 74: 0.62 -0.26 -0.69; Zn 57: 0.14 0.60 -2.34; Zn 70: 1.96 -1.55 0.02; O 149: -2.14 0.22 1.47; O 78: 0.64 -1.72 1.96; Zn 64: -0.64 -0.42 2.59; O 125: 0.32 2.78 0.50; O 140: -1.39 1.94 -1.85; O 79: 2.27 1.35 1.58; Ga 31: 2.05 2.29 0.03; Ga 28: -2.96 -1.00 0.32; Ga 40: -1.20 3.14 -0.38; O 154: -2.29 -2.37 -0.78; O 96: -1.46 -0.57 -3.05; O 133: 2.50 1.78 -1.66; Zn 55: 0.82 2.55 2.43; Ga 32: -1.52 -2.29 -2.44; O 144: -0.14 1.22 3.54; O 120: 3.26 -1.36 -1.46; O 158: 0.14 -3.16 -2.26", "nuclei": [{"nucleus": "²H of atom 171", "is": "a hydroxyl's H", "neighbours_(and_how_many_O_each_metal_has)": "nearest O at 0.964 and 2.61 Å; its O has Zn at 1.92 Å (4 O), Zn at 1.99 Å (5 O)", "C_Q_MHz": {"r²SCAN": 0.31, "LAK": 0.311, "HSE06": 0.311}, "η": {"r²SCAN": 0.07, "LAK": 0.08, "HSE06": 0.07}}, {"nucleus": "¹⁷O of atom 74", "is": "a hydroxyl's O", "neighbours_(and_how_many_O_each_metal_has)": "Zn at 1.92 Å (4 O), Zn at 1.99 Å (5 O); H at 0.964 Å", "from_the_defect_Å": 0.96, "in_the_perfect_film": "Ga at 1.85 Å (4 O), Zn at 1.90 Å (4 O), Zn at 1.97 Å (5 O)", "moved_from_there_Å": 0.21, "in_the_perfect_film_in_r²SCAN": {"C_Q_MHz": 5.15, "η": 0.29}, "C_Q_MHz": {"r²SCAN": 7.51, "LAK": 7.33, "HSE06": 7.6}, "η": {"r²SCAN": 0.85, "LAK": 0.95, "HSE06": 0.84}}, {"nucleus": "⁷¹Ga of atom 31", "is": "the most changed metal within 4 Å", "neighbours": "O at 1.82, 1.82, 1.85 and 1.90 Å; nearest metal Zn at 2.70 Å", "from_the_defect_Å": 3.07, "in_the_perfect_film": "O at 1.82, 1.83, 1.85 and 1.85 Å; nearest metal Zn at 2.80 Å", "moved_from_there_Å": 0.97, "in_the_perfect_film_in_r²SCAN": {"C_Q_MHz": -12.1, "η": 0.72}, "C_Q_MHz": {"r²SCAN": -18.9, "LAK": -19.0, "HSE06": -19.7}, "η": {"r²SCAN": 0.24, "LAK": 0.26, "HSE06": 0.24}}], "other_atoms_within_4_Å": {"columns": "the atom (and its neighbours), its distance from the defect in Å, C_Q in MHz in the perfect film in r²SCAN, the same here in r²SCAN, LAK and HSE06, and η here in r²SCAN", "rows": ["Zn 57 (4 O) 2.42 -24.7 -24.1 -24.4 -25.1 0.46", "Zn 70 (5 O) 2.50 23.1 14.1 14.4 14.3 0.26", "O 149 (Ga2Zn) 2.61 6.13 5.92 5.59 6.07 0.55", "O 78 (Zn4) 2.68 2.45 2.57 2.45 2.64 0.71", "Zn 64 (4 O) 2.70 -15.7 -13.1 -13.4 -13.8 0.52", "O 125 (Ga2Zn) 2.84 4.98 4.94 4.58 5.13 0.81", "O 140 (InGa2Zn) 3.02 0.67 -0.55 -0.52 -0.60 0.56", "O 79 (Ga2Zn) 3.07 4.84 4.19 3.92 4.37 0.84", "Ga 28 (4 O) 3.14 36.3 35.1 35.0 36.1 0.28", "Ga 40 (4 O) 3.38 19.4 18.4 18.7 19.1 0.50", "O 154 (Ga3) 3.39 5.52 5.49 5.13 5.71 0.23", "O 96 (In2GaZn) 3.42 -2.87 -2.87 -2.73 -3.02 0.96", "O 133 (InGa2) 3.49 5.31 3.12 -2.95 3.24 0.98", "Zn 55 (5 O) 3.61 17.6 13.4 13.8 13.6 0.20", "Ga 32 (4 O) 3.68 7.0 9.2 9.2 9.5 0.60", "O 144 (InGaZn2) 3.75 -2.24 -2.01 -1.97 -2.01 0.75", "O 120 (InGaZn) 3.82 4.58 4.67 4.38 4.82 0.64", "O 158 (Ga3) 3.89 5.73 5.91 5.56 6.11 0.16"]}, "run_times": ["r²SCAN ground state, with core levels and field gradients, in VASP, 2 runs (171 to 172 atoms): 770 to 829 s each on 16 vCPUs (Intel Xeon).", "LAK ground state, with core levels and field gradients, in VASP (172 atoms): 1,041 s on 16 vCPUs (AMD EPYC).", "HSE06 ground state, with core levels and field gradients, in VASP (172 atoms): 3,239 s on 16 vCPUs (AMD EPYC)."]}